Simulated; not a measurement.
{"formula": "PbCuF6", "space_group": "P-1", "property": "effective masses", "method": {"name": "r²SCAN without spin–orbit coupling or phonons, as the bare bands' conductivity masses, averaged over each edge's carriers at 300 K", "program": "The DFT code and BoltzTraP2 26.3.1", "known_error": "We have no test on magnets or on bands as narrow as its holes', whose masses depend strongly on the functional, and whose real carriers often hop as small polarons."}, "notes": ["A carrier's mass is the harmonic mean over directions.", "The distance to the next band is the least at one k-point, among the states within 0.1 eV of the edge.", "A density-of-states mass is that of one band with both spins which would hold as many carriers.", "Spin–orbit coupling on its heavy atoms can change the masses markedly.", "The moments are held in their order, which a real crystal may have lost at 300 K. Another order, even of nearly the same energy, can halve or double a heavy mass.", "Coordinates of k are in the reciprocal axes of the conventional cell.", "The remaining notes are on the crystal's structure and ground state.", "r²SCAN can choose the wrong magnetic order, or give one to a crystal that really has none."], "caution": "Some of these results are doubtful; see the notes after them.", "structure": {"cell": {"a": 5.091, "b": 5.122, "c": 5.525, "alpha": 63.42, "beta": 89.66, "gamma": 62.35}, "sites": [["Pb", "1a", 0, 0, 0], ["Cu", "1f", 0.5, 0, 0.5], ["F", "2i", 0.1018, 0.5106, 0.2438], ["F", "2i", 0.2616, 0.8552, 0.7353], ["F", "2i", 0.3988, 0.8702, 0.2558]], "relaxed_in": "r²SCAN", "starting_structure": "a calculated one from the Materials Project"}, "values": {"electron_mass_mₑ": 1.7, "electron_masses_by_direction_mₑ": {"at 5° from the normal to the ab plane": 1.4, "at 10° from b": 1.8, "at 18° from a": 2.1}, "electron_density_of_states_mass_mₑ": 1.7, "effective_density_of_conduction_states_at_300_K_per_cm3": 5.3e+19, "conduction_bottom_at": "near k = (0.48, 0.24, 0.51)", "distance_to_the_next_conduction_band_of_its_spin_eV": 1.75, "distance_to_the_conduction_bottom_of_the_other_spin_eV": 0.18, "hole_mass_mₑ": 5.2, "hole_masses_by_direction_mₑ": {"at 23° from [01−1]": 3.1, "at 16° from a": 7.1, "at 5° from [1−1−1]": 8.5}, "hole_density_of_states_mass_mₑ": 4.2, "effective_density_of_valence_states_at_300_K_per_cm3": 2.2e+20, "valence_top_at": "Γ", "distance_to_the_next_valence_band_of_its_spin_eV": 1.14, "distance_to_the_valence_top_of_the_other_spin_eV": 0.84}, "ground_state": {"method": "r²SCAN", "program": "dft", "energy_above_hull_meV_per_atom": 0, "magnetic_order": "ferromagnetic"}, "notes_on_the_results": {"notes": ["HSE06 puts the conduction bottom at Γ, so the electrons' masses may differ from these.", "The gap of these bands, 0.64 eV, is well under HSE06's, 2.79, but HSE06 can overstate the gaps of such compounds, so either may be the nearer.", "The remaining notes are on the crystal's structure and ground state.", "Without a U, the gap in r²SCAN of a compound with moments on an open d shell can be several times too narrow."]}, "run_times": {"this_property": ["r²SCAN single point with band energies, 6 runs (8 atoms, 384 k-points, spin-polarised): from 10 s (bands at 1 k-point) to 43 s (bands at 320 k-points) on 16 vCPUs, summing to 2.4 min.", "BoltzTraP2, band interpolation and Boltzmann transport (8 atoms, 3 bands, 730 irreducible k-points): 17 s on 4 vCPUs (AMD EPYC).", "Together these used 39 vCPU-minutes."]}}